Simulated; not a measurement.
{"formula": "La2Ir3PtSb4", "space_group": "P-4m2", "property": "optical response and colour of a metal", "method": {"name": "r²SCAN", "program": "dft", "known_error": "In our tests on 21 metals, its reflectance near 633 nm missed the measured one by 4 percentage points in the median, but by 19 to 28 in copper, TiN and AuAl₂, and in an earlier test by 38 in VN."}, "notes": ["The spectrum is that of independent particles, without local fields or spin–orbit coupling. The free electrons' damping isn't calculated, but taken as 0.1 eV. The transitions between bands are smeared by 0.1 eV, and their lifetimes, which would smooth peaks and dips, are left out.", "A reflectance is a flat surface's at normal incidence, and the colour is that of its mirror reflection in daylight. They and ε are means over polarisations. The film is free-standing and has that mean ε, and the sunlight is AM1.5G. The sphere is far smaller than the wavelength, and a value for a range is a mean over photon energy. The dip is the lowest clear local minimum from 390 to 750 nm, and its place is only rough.", "r²SCAN misplaces the f levels of La, so the transitions from or to them are unreliable.", "The lowest plasmon is taken as the first energy at which ε₁ rises through zero with an ε₂ under 2, or under 5 if that zero is sharp. The strongest peak of energy loss can lie far higher. Over 8 eV ε₁ often grazes zero, so the plasmon can be many eV wide, and another zero could have counted. Its energy hasn't been tested against measurement."], "structure": {"cell": {"a": 4.644, "c": 10.286}, "sites": [["La", "2g", 0, 0.5, 0.2467], ["Ir", "1a", 0, 0, 0], ["Ir", "2g", 0, 0.5, 0.6177], ["Pt", "1b", 0.5, 0.5, 0], ["Sb", "1c", 0.5, 0.5, 0.5], ["Sb", "1d", 0, 0, 0.5], ["Sb", "2g", 0, 0.5, 0.8696]], "relaxed_in": "r²SCAN", "starting_structure": "a calculated one from the Alexandria database"}, "values": {"unscreened_plasma_energy_of_free_electrons_eV": 3.78, "least_unscreened_plasma_energy_over_polarisations_eV": 2.65, "polarisation_of_plasmon_and_onset": "across c", "lowest_plasmon_eV": 15.9, "interband_onset_eV": null, "reflectance_percent": {"450 nm": 40, "550 nm": 39, "633 nm": 41, "650 nm": 42}, "permittivity_at_633_nm": {"ε1": 2.4, "ε2": 11}, "dip_in_reflectance": {"wavelength_nm": 570, "reflectance_percent": 38}, "interband_ε2": {"0.5 eV": 58, "0.75 eV": 31, "1 eV": 19, "1.25 eV": 17, "1.5 eV": 16, "2 eV": 11, "3 eV": 10, "5 eV": 8.5}, "colour_CIELAB": {"L*": 69, "a*": -1, "b*": 0, "C*": 1}, "sunlight_absorbed_by_an_opaque_piece_percent": 49, "daylight_through_a_10_nm_film_percent": 36, "width_of_hyperbolic_range_eV": 0.0, "absorption_of_a_small_sphere_in_water_um2_per_um3": {"400 to 700 nm": 16, "700 to 1350 nm": 8.4}, "mean_interband_ε2_from_800_to_2500_nm": 26}, "ground_state": {"method": "r²SCAN", "program": "dft", "energy_above_hull_meV_per_atom": 42, "magnetic_order": "none"}, "notes_on_the_results": {"notes": ["The free electrons' plasma energy is 3.78 eV (4.2 across c and 2.6 along c). The plasmon is given for light polarised across c, where the crystal conducts best. That polarisation's ε₁ first rises through zero at 1.72 eV, but with an ε₂ of 13 that is too damped to count as a plasmon. The lowest zero that is sharp, or has little loss, is the plasmon at 15.90 eV.", "Up to 8 eV, the mean ε₂ of the transitions between bands has local peaks of 14 at 2.5 eV and 9.9 at 6.3 eV. For light polarised across c, the ε₂ of the transitions between bands is already over 1 at 0.3 eV, the lowest energy that is looked at, so no onset is given. A clear window, in which it stays under 1 just above the plasmon, is looked for only where the plasmon lies under 5 eV.", "At 633 nm, depending on the polarisation, it reflects 39% across c and 43% along c, a contrast of 4 points.", "The absorption of a small sphere of it in water has no strong, clear peak between 0.5 and 5 eV, but rises to 48 μm² per μm³ by 5 eV. The sphere's plasmon needs ε₁ near −3.5 and a small ε₂.", "From 4.92 eV to 5.06 eV, ε₁ is negative for one polarisation and positive for another, and that is the widest of several such stretches. But to count as hyperbolic it has to be larger in size than ε₂ in both, and no such range is 0.05 eV wide. Within that stretch it comes nearest at 5.00 eV, where ε is 2.0 + 8.5i across c and −0.18 + 8.4i along c."]}, "run_times": {"this_property": ["r²SCAN single point with independent-particle optics (10 atoms, 294 k-points, 147-point k-mesh for the optics, 185 bands, k·p interpolation between the k-points): 1.9 min on 4 vCPUs (AMD EPYC)."]}}